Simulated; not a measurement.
{"formula": "Mg3In6Sn2", "space_group": "P1", "property": "Bader charges", "method": {"name": "r²SCAN, with Bader's analysis of the density", "program": "our DFT code", "known_error": "In our tests on over 100 crystals, our DFT code's and VASP's mean charges of an element differed by 0.01 e in the median, and by about 0.3 e at most, in perchlorates, where our DFT code's match a calculation with all the electrons."}, "notes": ["Sites are numbered by element in the order of the structure's list, and are given only where an element's atoms differ by 0.05 e or more.", "A Bader charge is not an oxidation state: in a salt it's usually smaller, and in an alloy it also counts how the atoms share the space.", "Our own script averages the atoms' charges, and gives any maximum of the density on a bond between two like atoms of a non-metal or metalloid to those atoms.", "Electrons between the atoms, as in an electride, count as an atom's unless the density has a maximum there.", "The values leave out spin–orbit coupling.", "The remaining notes are on the crystal's structure and ground state.", "r²SCAN puts grey tin, the reference for Sn, about 0.1 eV per atom too far below white tin, the metal (against the real difference in Mehl et al., arXiv:2010.07168). So a metal's formation energy can be about 0.1 eV too high for each Sn atom, as our fit to measured intermetallics also finds, with a wide scatter. That changes its energy above the hull only where elemental Sn is a competing phase."], "caution": "The crystal's structure or ground state is in some doubt; see the notes after the results.", "structure": {"cell": {"a": 6.214, "b": 7.001, "c": 8.249, "alpha": 84.05, "beta": 108.17, "gamma": 125.09}, "sites": [["Mg", "1a", 0, 0, 0], ["Mg", "1a", 0.1871, 0.1793, 0.6742], ["Mg", "1a", 0.8015, 0.842, 0.3212], ["In", "1a", 0.2774, 0.8141, 0.6077], ["In", "1a", 0.306, 0.333, 0.3333], ["In", "1a", 0.5557, 0.474, 0.0187], ["In", "1a", 0.686, 0.677, 0.6646], ["In", "1a", 0.7579, 0.2495, 0.4114], ["In", "1a", 0.9706, 0.4196, 0.8346], ["Sn", "1a", 0.1781, 0.6982, 0.2321], ["Sn", "1a", 0.5103, 0.0083, -0.0137]], "relaxed_in": "r²SCAN", "starting_structure": "a calculated one from the Alexandria database"}, "values": {"mean_charges_e": {"Mg": 1.43, "In": -0.5, "Sn": -0.65}, "charges_of_unlike_sites_e": {"In1": -0.27, "In2": -0.82, "In3": -0.65, "In4": -0.88, "In5": -0.18, "In6": -0.19, "Sn1": -0.56, "Sn2": -0.75}, "mean_basin_volumes_Å3": {"Mg": 8.2, "In": 31.2, "Sn": 33.0}}, "ground_state": {"method": "r²SCAN", "program": "our DFT code", "energy_above_hull_meV_per_atom": 102, "magnetic_order": "none"}, "notes_on_the_results": {"notes": ["The remaining notes are on the crystal's structure and ground state.", "The crystal's relaxation moved far from the starting structure."]}, "run_times": {"this_property": ["Our DFT code, r²SCAN single point with Bader charges (11 atoms, 384 k-points): 44 s on 16 vCPUs (AMD EPYC)."]}}